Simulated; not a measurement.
{"formula": "La2ScNi9", "space_group": "R-3m", "property": "relaxed structure and formation energy", "method": {"name": "r²SCAN", "program": "dft", "known_error": "On magnetic metals in our tests, it missed measured formation enthalpies by 0.08 eV per atom and volumes by 2% on average. Its competing phases and elements may have used any of our builds. Put on one zero, their energies agreed within 0.13 meV per atom in nine of ten, but about one magnetic run in fifty ended in another state."}, "notes": ["A learned potential took the relaxation's first steps, and DFT finished it. No distortion of lower symmetry was looked for, except any that an order of spins or orbitals brings, so the crystal may be unstable against one.", "The hull is built from a list of measured and predicted phases of these elements, in the same method. Most of those were relaxed by a learned potential and then loosely by DFT, which in a few left the potential's cell as it was.", "In our tests the cohesive energies of 22 transition metals missed by 0.4 eV per atom on average, and a compound carries its elements' errors in proportion.", "The states at the Fermi level are averaged over about 0.1 eV.", "A label such as Ni1 counts that element's sites, in the structure's order.", "The formation energy is relative to double hcp La, hcp Sc (ferromagnetic in r²SCAN, unlike the real metal; the moments lower that metal by about 40 meV per Sc atom) and ferromagnetic fcc Ni.", "Our list of phases has no other structure of this formula, so none was compared."], "caution": "Some of these results are doubtful; see the notes after them.", "structure": {"cell": {"a": 4.89, "c": 24.987}, "sites": [["La", "6c", 0, 0, 0.1359], ["Sc", "3a", 0, 0, 0], ["Ni", "3b", 0, 0, 0.5], ["Ni", "6c", 0, 0, 0.3329], ["Ni", "18h", 0.1663, 0.8337, 0.4104]], "relaxed_in": "r²SCAN", "before_relaxation": {"source": "a calculated one from the Alexandria database", "space_group": "R-3m", "cell": {"a": 4.934, "c": 25.153}, "sites": [["La", "6c", 0, 0, 0.1363], ["Sc", "3a", 0, 0, 0], ["Ni", "3b", 0, 0, 0.5], ["Ni", "6c", 0, 0, 0.3328], ["Ni", "18h", 0.1662, 0.8338, 0.4115]]}}, "values": {"formation_energy_eV_per_atom": -0.262, "energy_above_hull_meV_per_atom": 53, "cohesive_energy_eV_per_atom": 4.74, "band_gap_eV": 0.0, "states_at_fermi_level_per_eV_per_atom": 0.66, "unenhanced_sommerfeld_coefficient_mJ_per_K2_per_mol_of_atoms": 1.55, "density_g_per_cm3": 8.19, "volume_Å3_per_atom": 14.37, "magnetic_order": "antiferromagnetic", "kind_of_order_is_decided_in_this_method": false, "net_moment_μB_per_formula_unit": 0.0, "dimensions_of_bonding": 3, "is_polar": false, "nearest_neighbours_Å": {"Ni–Ni": 2.38, "Sc–Ni": 2.82, "La–Ni": 2.85}, "neighbours": {"La": "12 Ni (6 at 2.85, 3 at 2.93 and 3 at 3.32 Å), 3 La at 3.22 Å and 1 Sc at 3.40 Å", "Sc": "18 Ni (6 at 2.82 and 12 at 3.11 Å) and 2 La at 3.40 Å", "Ni1": "6 Ni at 2.65 Å and 6 La at 2.93 Å [icosahedron]", "Ni2": "9 Ni (3 at 2.38, 3 at 2.39 and 3 at 2.82 Å) and 3 Sc at 2.82 Å", "Ni3": "7 Ni at 2.38 to 2.65 Å, 3 La (2 at 2.85 and 1 at 3.32 Å) and 2 Sc at 3.11 Å [icosahedron]"}, "lowest_mixture_of_other_formulas": [{"formula": "LaSc2Ni9", "space_group": "P6_3/mmc", "share_of_atoms": 0.5, "formation_energy_eV_per_atom": -0.366, "structure_is_from": "Alexandria"}, {"formula": "La2Ni7", "space_group": "P6_3/mmc", "share_of_atoms": 0.331, "formation_energy_eV_per_atom": -0.257, "structure_is_from": "the Materials Project"}, {"formula": "La7Ni16", "space_group": "I-42m", "share_of_atoms": 0.169, "formation_energy_eV_per_atom": -0.278, "structure_is_from": "the Materials Project"}], "energy_above_that_mixture_meV_per_atom": 53}, "notes_on_the_results": {"notes": ["The magnetic order is undecided, since the lowest states are too close to rank with confidence. DFT often gives a metal weak moments that the real one lacks, so this one's may not be real."]}, "run_times": {"relaxation_and_ground_state": ["The learned potential PET-OMat, first guess at the structure, which DFT may not use (12 atoms): 8 s on 4 vCPUs (Intel Xeon).", "r²SCAN single point, 6 runs (12 atoms): from 7 s (256 k-points, light settings) to 55 s (256 k-points, spin-polarised, light settings) on 4 vCPUs, summing to 2.7 min.", "r²SCAN single point, 21 runs (spin-polarised): from 10 s to 42 s (both of those: 12 atoms, 256 k-points, light settings) on 16 vCPUs, summing to 8.1 min.", "r²SCAN relaxation (12 atoms, 256 k-points, spin-polarised, 6 steps): 20 s on 16 vCPUs (AMD EPYC).", "r²SCAN single point, 2 runs (12 atoms, 256 k-points, spin-polarised, light settings): 2.9 to 10 min each on 4 vCPUs.", "r²SCAN single point, 6 runs (spin-polarised, light settings): from 78 s (24 atoms, 128 k-points) to 5.4 min (12 atoms, 256 k-points) on 16 vCPUs (AMD EPYC), summing to 21 min.", "r²SCAN single point with band energies (24 atoms, 256 k-points, bands at 88 k-points, spin-polarised): 83 s on 16 vCPUs (AMD EPYC).", "Together these used 9.2 vCPU-hours."]}}